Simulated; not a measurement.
{"formula": "Sc3ZnC", "space_group": "Pm-3m", "property": "magnetic ground state among collinear orders", "method": {"name": "r²SCAN", "program": "dft", "known_error": "On metals with no moment on V to Ni or in an f shell in our tests, it told rightly whether a magnet has a net moment or is an antiferromagnet in 4 of 7, gave moments to 7 of 18 that have no magnetic order, and made weak magnets' moments several times too large. Its competing phases and elements may have used one too. Put on one zero, their energies agreed within 0.13 meV per atom in nine of ten, but about one magnetic run in fifty ended in another state."}, "notes": ["The moments are spins alone, and a site's is that within a sphere whose radius is about 0.4 of its atom's shortest bond."], "caution": "Some of these results are doubtful; see the notes after them.", "structure": {"cell": {"a": 4.493}, "sites": [["Sc", "3c", 0, 0.5, 0.5], ["Zn", "1a", 0, 0, 0], ["C", "1b", 0.5, 0.5, 0.5]], "relaxed_in": "r²SCAN", "starting_structure": "a calculated one from the Open Quantum Materials Database"}, "values": {"magnetic_order": "ferromagnetic", "kind_of_order_is_decided_in_this_method": true, "net_moment_μB_per_formula_unit": 0.88, "magnetisation_T": 0.11, "site_moments_μB": {"Sc": 0.09, "Zn": 0.15, "C": -0.03}, "spin_polarisation_at_fermi_level_percent": -52, "list_of_orders": [{"order": "parallel spins", "energy_meV_per_magnetic_atom": 0}, {"order": "no moments", "energy_meV_per_magnetic_atom": 13.2}]}, "ground_state": {"method": "r²SCAN", "program": "dft", "energy_above_hull_meV_per_atom": 9}, "notes_on_the_results": {"notes": ["By their coarse meshes of k-points, the list's energies can be several meV off.", "The polarisation is averaged over about 0.1 eV, and is negative since it favours the minority spin.", "The crystal lies 9 meV per atom above another structure of this formula, one from OQMD in space group Imma.", "DFT often gives a metal weak moments that the real one lacks, so this one's may not be real.", "This is the lowest state found from five collinear starts. The list's distances and energies, per Sc or Zn atom, are from rougher runs with fewer k-points, on the structure relaxed from parallel spins. With the full k-points, and relaxed only where that promised a gain, the best other state lies 12.1 meV per Sc or Zn atom higher."]}}